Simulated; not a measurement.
{"formula": "Ag3PO4", "space_group": "I-42m", "property": "surface energy and band edges", "of": {"face": "(1 0 1)", "termination": "half a plane of Ag, with O at 0.98 Å beneath it as cut"}, "method": {"name": "r²SCAN on a slab", "program": "dft"}, "notes": ["The cut leaves half of one plane on each side, and a face that ends in a whole plane can have very different values.", "The cut breaks 15.2 Ag–O (2.34 to 2.36 Å) bonds per nm², for the two new faces together.", "The slab is bare and stoichiometric. A learned potential (PET-OMat) chose its cut and starting positions, from which r²SCAN relaxed it, with its middle held.", "The remaining notes are on the crystal's structure and ground state.", "r²SCAN puts Cu's and Ag's filled d levels too high, so such a compound's gap is typically 0.8 to 1.5 eV too narrow, and can close."], "caution": "Some of these results are doubtful; see the notes after them.", "values": {"surface_energy_J_per_m2": null, "ionisation_energy_eV": null, "electron_affinity_eV": null}, "structure": {"cell": {"a": 4.874, "c": 9.634}, "sites": [["Ag", "2a", 0, 0, 0], ["Ag", "4d", 0, 0.5, 0.25], ["P", "2b", 0, 0, 0.5], ["O", "8i", 0.1831, 0.1831, 0.4074]], "relaxed_in": "r²SCAN", "starting_structure": "a calculated one from the Open Quantum Materials Database", "slab": {"atoms": 80, "thickness_A": 21.7, "surface_cell": {"a": 4.87, "b": 10.8, "gamma": 90.0}}}, "ground_state": {"method": "r²SCAN", "program": "dft", "energy_above_hull_meV_per_atom": 35, "magnetic_order": "none"}, "notes_on_the_results": {"notes": ["More than 3.5 Å below the face, neighbouring atoms move 0.5 Å against each other as the slab relaxes, so it may no longer be a piece of this crystal. So its figures are unreliable, and none is given as a value.", "The remaining notes are on the crystal's structure and ground state.", "The crystal lies 35 meV per atom above another structure of this formula, one built by analogy with a form of Ag₃VO₄, in space group C2/c.", "Another structure of this formula, a measured one (COD 1007043) in space group P-43n, lies 23 meV per atom below the crystal."], "on_the_method": {"known_error": "None applies, since it gives no value."}}, "run_times": {"this_property": ["The learned potential PET-OMat, first guess at the structure, which DFT may not use (8 atoms): 13 s on 4 vCPUs (AMD EPYC).", "The learned potential PET-OMat, screening and relaxations of candidate slabs, 4 runs (at most 128 atoms): from 96 s (1 face) to 8.3 min (12 faces) on 16 vCPUs (Intel Xeon), summing to 15 min.", "r²SCAN single point, 13 runs: from 37 s (32 atoms, 25 k-points, cell with vacuum) to 7.9 min (72 atoms, 50 k-points, cell with vacuum) on 16 vCPUs (Intel Xeon), summing to 28 min.", "r²SCAN single point, 7 runs: from 12 s (8 atoms, 250 k-points) to 53 s (24 atoms, 25 k-points, cell with vacuum) on 4 vCPUs (Intel Xeon), summing to 3.6 min.", "r²SCAN relaxation in a fixed cell, 8 runs (cell with vacuum): from 24 s (24 atoms, 16 k-points, 6 steps) to 3.8 min (80 atoms, 12 k-points, 8 steps) on 16 vCPUs (Intel Xeon), summing to 16 min.", "r²SCAN single point with band energies, 4 runs (cell with vacuum): from 72 s (48 atoms, 25 k-points, bands at 22 k-points) to 4.3 min (80 atoms, 18 k-points, bands at 18 k-points) on 16 vCPUs (Intel Xeon), summing to 11 min.", "r²SCAN single point with band energies (8 atoms, 147 k-points, bands at 1 k-point): 6 s on 4 vCPUs (Intel Xeon).", "HSE06 single point with band energies (8 atoms, 147 k-points, bands at 3 k-points): 23 s on 16 vCPUs (Intel Xeon).", "HSE06 single point, 2 runs (9 k-points, cell with vacuum): 60 s (24 atoms) and 4.3 min (32 atoms) on 16 vCPUs (Intel Xeon).", "Together these used 20 vCPU-hours.", "These runs were for 5 cuts of its faces together."]}}